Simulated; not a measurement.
{"formula": "ScZrSb2", "space_group": "R-3m", "property": "plasma frequency and Fermi velocity", "method": {"name": "r²SCAN+rVV10", "program": "The DFT code and BoltzTraP2 26.3.1", "known_error": "In our tests on 28 metals, its plasma frequencies missed the measured ones by 13% in the median and were mostly too high, most of all in the magnets Fe and FeSn, at 1.7 and 2.6 times the measured."}, "notes": ["BoltzTraP2 interpolated the bands from 512 irreducible k-points. The sums over the Fermi surface are at 300 K, without spin–orbit coupling. The plasma frequency is Drude's, unscreened. All electrons are taken to have one mean free path λ, which isn't calculated. Correlations that make electrons heavier are left out."], "values": {"plasma_frequency_eV": 4.19, "rms_fermi_velocity_1e5_m_per_s": 5.51, "resistivity_times_mean_free_path_1e-16_ohm_m2": 16.3, "lowest_plasma_frequency_eV": 3.79, "highest_plasma_frequency_eV": 4.38, "resistivity_times_mean_free_path_along_best_axis_1e-16_ohm_m2": 15.1, "resistivity_times_mean_free_path_along_worst_axis_1e-16_ohm_m2": 19.5}, "structure": {"cell": {"a": 4.107, "c": 20.381}, "sites": [["Sc", "3a", 0, 0, 0], ["Zr", "3b", 0, 0, 0.5], ["Sb", "6c", 0, 0, 0.2507]], "relaxed_in": "r²SCAN+rVV10", "starting_structure": "a calculated one from the Alexandria database"}, "ground_state": {"method": "r²SCAN+rVV10", "program": "dft", "energy_above_hull_meV_per_atom": 52, "magnetic_order": "none"}, "notes_on_the_results": {"notes": ["The plasma frequency is 4.38 eV in the ab plane and 3.79 along c, with a root mean square of 4.19. On their own k-mesh, these sums have 0.55 states per eV and atom at the Fermi level.", "The resistivity times λ is 15.1 × 10⁻¹⁶ Ω m² in the ab plane and 19.5 along c, with a harmonic mean of 16.3."]}, "run_times": {"this_property": ["r²SCAN+rVV10 single point with band energies, 4 runs (4 atoms, 500 k-points): from 10 s (bands at 98 k-points) to 16 s (bands at 320 k-points) on 4 vCPUs (AMD EPYC), summing to 53 s.", "r²SCAN+rVV10 single point with band energies (4 atoms, 500 k-points, bands at 512 k-points): 8 s on 16 vCPUs (AMD EPYC).", "BoltzTraP2, band interpolation and Boltzmann transport, 3 runs (4 atoms, 8 bands): from 6 s (213 irreducible k-points) to 7 s (512 irreducible k-points) on 4 vCPUs (Intel Xeon), summing to 20 s.", "Together these used 7.0 vCPU-minutes."]}}